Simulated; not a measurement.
{"formula": "Fe2InO4", "space_group": "C2/m", "property": "magnetocrystalline anisotropy and orbital moments", "method": {"name": "r²SCAN with spin–orbit coupling, by second variation with a local stand-in for r²SCAN's exchange–correlation kernel in the spins' response", "program": "dft", "known_error": "On 20 ferromagnetic metals in our tests, given their measured structures and orders, it had the measured easy direction for 15 and the anisotropy constant within a factor of two for 10, but another order can reverse its sign."}, "notes": ["The finest k-mesh has 2,304 points, with 100 empty bands and a smearing of 0.1 eV.", "An element's sites are numbered as they come in the structure.", "The remaining notes are on the crystal's structure and ground state.", "r²SCAN+U can choose the wrong magnetic order, or give one to a crystal that really has none.", "With a U, an order of the d orbitals can distort a crystal far more than it really does."], "caution": "The crystal's structure or ground state is in some doubt; see the notes after the results.", "values": {"anisotropy_constant_MJ_per_m3": null}, "structure": {"cell": {"a": 5.825, "b": 3.383, "c": 8.745, "beta": 101.99}, "sites": [["Fe", "4i", 0.2153, 0, 0.6455], ["In", "2a", 0, 0, 0], ["O", "4i", 0.1306, 0, 0.3872], ["O", "4i", 0.2961, 0, 0.8783]], "relaxed_in": "r²SCAN+U (U = 2.5 eV on Fe)", "starting_structure": "a calculated one from the Materials Project"}, "ground_state": {"method": "r²SCAN+U", "program": "dft", "energy_above_hull_meV_per_atom": 49, "magnetic_order": "antiferromagnetic"}, "notes_on_the_results": {"notes": ["None of the figures below is given as a value, since it is an oxide or a halide that comes out as a metal, which is often false and then spoils the anisotropy.", "Spin–orbit coupling is added to the collinear state by second variation. In r²SCAN the spin moments within atomic spheres are Fe ±3.55, O1 ±0.13, O2 ±0.08 μB. This calculation leaves out the U, so its moments and gap differ from the ground state's.", "The easiest direction comes out as [−0.12 0 1]. Spins along [1 0 0.19] cost 0.64 meV per magnetic atom more, and along b, the hardest, 0.67. The barrier between the first two is K = 2.45 MJ/m³, to within about 0.01 from the k-points and their smearing.", "Orbital moments within atomic spheres, in second variation, with the spins along [−0.12 0 1] and then along [1 0 0.19], and positive where parallel to the atom's spin: Fe 0.055 and 0.037 μB.", "In the calculated order, spins are parallel out to 3.15 Å, and opposed in all of the Fe–Fe pairs at 3.18 Å and in all at 3.37 Å. The real crystal's pattern can be another.", "The remaining notes are on the crystal's structure and ground state.", "The crystal's relaxation began in space group R-3m with 7 atoms in the primitive cell, and didn't keep that symmetry.", "The lowest calculated mixture of competing phases rests on the fitted energy of Fe, with which that metal's compounds are usually off by 0.1 eV for each of its atoms, and seldom by over 0.3. Alloys and other metal-rich compounds of Fe are left out in r²SCAN+U, and one of them might lower the mixture.", "The crystal comes out as a metal with its U, which suits insulators: a U favours moments, and an order of charges or orbitals that would open a gap can be missed."]}, "run_times": {"this_property": ["r²SCAN single point with force-theorem magnetic anisotropy, 2 runs (14 atoms, 288 k-points, spin-polarised): 42 s and 2.8 min (2,304-point k-mesh for the non-self-consistent bands) on 16 vCPUs (AMD EPYC).", "pymatgen, Ewald sums of magnetic dipoles: 1 s on 4 vCPUs (AMD EPYC).", "Together these used 56 vCPU-minutes."]}}